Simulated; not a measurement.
{"formula": "Cs2PbO2", "space_group": "P-1", "property": "band gap", "method": {"name": "HSE06, without phonons or spin–orbit coupling, but for the values that name the coupling", "program": "dft", "known_error": "In our tests on 150 semiconductors to which it gave 1 to 4 eV, HSE06 missed the measured gap by 0.3 eV on average, and was up to about 1 eV too narrow in ionic ones."}, "notes": ["The change that spin–orbit coupling makes to the gap is from HSE06 made self-consistent with it.", "Coordinates of k are in the reciprocal axes of the conventional cell."], "structure": {"cell": {"a": 7.798, "b": 8.022, "c": 10.778, "alpha": 77.19, "beta": 70.15, "gamma": 60.8}, "sites": [["Cs", "2i", -0.0023, 0.2501, 0.497], ["Cs", "2i", 0.012, 0.0545, 0.1774], ["Cs", "2i", 0.4643, 0.9278, 0.8616], ["Cs", "2i", 0.4947, 0.4424, 0.8132], ["Pb", "2i", 0.0349, 0.5575, 0.1259], ["Pb", "2i", 0.4918, 0.2001, 0.5293], ["O", "2i", 0.1919, 0.3161, 0.9904], ["O", "2i", 0.2074, 0.7086, 0.0264], ["O", "2i", 0.2921, 0.9135, 0.3591], ["O", "2i", 0.3344, 0.015, 0.6222]], "relaxed_in": "r²SCAN+rVV10", "starting_structure": "a calculated one from the Materials Project"}, "values": {"band_gap_eV": 2.7, "gap_type": "direct", "valence_top_at": "zone-boundary point k = (0.5, 0, 0.5)", "conduction_bottom_at": "zone-boundary point k = (0.5, 0, 0.5)", "least_direct_gap_eV": 2.7, "band_gap_with_spin_orbit_eV": 2.69, "least_direct_gap_with_spin_orbit_eV": 2.69}, "ground_state": {"method": "r²SCAN+rVV10", "program": "dft", "energy_above_hull_meV_per_atom": 0, "band_gap_eV": 2.09, "band_gap_with_spin_orbit_eV": 2.08, "magnetic_order": "none"}, "run_times": {"this_property": ["HSE06 single point with band energies (20 atoms, 18 k-points, bands at 6 k-points): 27 s on 32 vCPUs (AMD EPYC).", "HSE06 single point with band energies (20 atoms, 12 k-points, bands at 1 k-point): 19 s on 16 vCPUs (AMD EPYC).", "HSE06+SOC single point with band energies (20 atoms, 12 k-points, bands at 1 k-point): 1.8 min on 32 vCPUs (AMD EPYC).", "Together these used 76 vCPU-minutes."]}}